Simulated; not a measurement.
{"material": "amorphous SiO₂/largely crystalline HfO₂ with an oxide layer of Pr, at 10.9×10¹⁴ cations/cm²", "family": "thinner and thicker dipole layers between amorphous silica and largely crystalline hafnia", "design": {"dopant": "Pr", "codopant": null, "share": 50, "cations": 12}, "added_cations_1e14_per_cm2": {"Pr": 10.88}, "method": "Learned potentials made this structure. NEP89 quenched the two films, and PET-MAD relaxed them, and then, with every mass set to 25 u, melted the middle of the stack at 5000 K, held it at 3200 K for 4.5 ps, cooled it to 1400 K in 9 ps and then to 100 K, and relaxed it. r²SCAN in our DFT code at 500 eV (PAW, Γ point, dipole correction) then relaxed it for up to 12 steps, towards 0.12 eV/Å. Atoms tagged 0 stayed where the potentials put them, and those tagged 2 moved as one body. The undoped stacks' and crystalline oxides' values were calculated beforehand in our DFT code, with the same PAW files. A threshold shift is the vacuum step of a blank, which is the same stack with a layer of HfO₂, less this stack's. The learned potential is poor for open 4f shells, so it melted La in place of Pr, and only the DFT relaxation tells the two apart. There Pr is trivalent, with its 4f electrons held in the core, so their levels are left out of the gap. The blank's layer has as many cations as this one. What HSE06 adds to the blank is taken from a blank with eight. No cell was tested for whether bonds still join the silica to the hafnia.", "check_against_measurements": "At this dose the method failed its check. With La, Al and Y, mean shifts from the blank were 0.37 V off, where predicting no shift gives 0.29, though the three came out in the measured order. From the stack with no layer, which wasn't the check's zero, they were 0.20 V off. The measured values were interpolated or scaled from other doses, and the other elements and quantities are unchecked at this one. No measured shift was compared for Pr.", "limits": "There is no silicon channel, gate metal or fixed charge, and the layer was put at the interface by hand. The potentials have no explicit long-range electrostatics. PET-MAD's energies favour large dipoles more than r²SCAN's do, so it probably exaggerates differences between layers. The slab's free faces can set its gap. The melt's height is fixed by an assumed volume for each oxide, which the added thickness mostly repeats.", "note": "This is one small glass. Its step scatters from glass to glass by 0.6 to 1.2 V, depending on the layer, so only the mean of many is a prediction. A state's shares are as our DFT code divides it among the atoms, and another division would give other shares.", "caution": "Some of these results are doubtful; see the notes after them.", "zero_of_the_shifts": "The blank only adds HfO₂ to HfO₂, which should shift nothing, yet its vacuum step lies 0.41 ± 0.05 V from that of the stack with no layer, for an unknown cause. So the zero of these shifts is unsure by about that much, and those from the blank were mostly more negative than the measured ones.", "threshold_shift_of_all_cells_V": {"mean": -0.858, "standard_error": 0.08, "cells": 127, "mean_from_the_stack_with_no_layer": -0.445}, "r2SCAN": {"vacuum_step_hafnia_less_silica_eV": 0.76, "slab_gap_eV": 3.15, "highest_filled_state_shares": {"O": 0.96, "Si": 0.0, "Hf": 0.04, "Pr": 0.0}, "lowest_empty_state_shares": {"O": 0.47, "Si": 0.07, "Hf": 0.0, "Pr": 0.46}, "threshold_shift_V": -2.325, "largest_force_left_eV_per_angstrom": 0.068, "dopants": {"Pr": {"effective_coordination_number": 5.67, "oxygen_bond_angstrom": 2.439, "share_of_its_oxygens_on_Si": 0.5, "share_of_its_oxygens_on_Hf": 0.52}}, "Si_O_Si_bridges": 38, "oxygens_on_one_Si": 20, "O_O_bonds": 0}, "structure_from_the_learned_potentials": {"cell_angstrom": [10.5, 10.5, 31.0], "elements": "O O O O O O Si O O O O O Si Si O O Si O O Si O O Si Si O O O Si O Si Si O O O O O Si O O O Si O O Si Si Si O Si Si Si Si Si O O Si Si O O O O O Si O O Si O O O O O O O Hf O Hf Hf O Hf Hf Hf O Hf O O O O O O O Hf Hf O Hf Hf O O O O Hf O O O Hf O O O O Hf O O O O O Hf O O O Hf Hf Hf O Hf O O O Hf Hf O O O O O O O O O O Hf Hf O O O Hf O O O O O O Pr Pr O O O O Pr O Pr Pr O Pr O Pr O Pr O O Pr O O Pr Pr O Pr", "tags": "110111010000111101000011111101010110011010100010111110011111100110000001211121212222122121212111212211212112111221112111122221221122122221211122111111111111111111111111111111", "positions_angstrom": [[8.872, 10.119, 13.103], [5.649, 9.922, 12.286], [5.738, 10.232, 6.277], [1.964, 2.553, 14.738], [9.27, 8.544, 15.317], [5.633, 1.511, 9.976], [6.43, 6.566, 7.506], [4.624, 2.753, 14.116], [1.25, 0.537, 7.39], [0.655, 1.933, 5.27], [3.642, 8.702, 6.715], [6.142, 5.999, 9.027], [7.849, 2.828, 16.207], [4.895, 6.459, 9.958], [10.065, 1.268, 9.024], [5.566, 9.397, 9.779], [0.728, 7.141, 7.906], [1.903, 2.152, 9.73], [9.621, 7.134, 5.36], [8.644, 1.46, 8.245], [10.139, 5.967, 7.664], [3.02, 0.403, 5.597], [3.104, 3.071, 13.701], [8.651, 9.686, 11.535], [6.469, 8.737, 14.836], [8.08, 0.484, 10.794], [0.143, 6.568, 11.852], [2.36, 1.352, 11.095], [0.461, 9.756, 5.165], [6.014, 8.798, 11.245], [0.999, 1.764, 8.427], [4.215, 5.146, 10.579], [2.16, 6.698, 7.254], [0.959, 7.251, 9.52], [7.017, 2.583, 11.903], [4.944, 6.432, 6.791], [1.363, 0.512, 5.774], [7.825, 2.481, 9.212], [7.605, 8.481, 11.343], [7.773, 0.113, 8.019], [4.714, 0.254, 9.619], [8.379, 9.39, 5.848], [10.183, 0.561, 15.202], [7.14, 9.61, 6.905], [4.124, 10.233, 6.655], [3.674, 7.267, 7.426], [0.755, 9.188, 13.788], [10.28, 2.947, 6.255], [0.565, 7.878, 10.967], [9.593, 5.35, 12.415], [1.882, 9.684, 12.708], [7.139, 1.803, 10.53], [1.24, 0.507, 11.898], [0.056, 8.493, 7.311], [9.87, 8.713, 5.858], [5.463, 8.879, 16.067], [10.007, 9.073, 10.889], [1.944, 8.44, 11.628], [7.355, 1.495, 17.005], [9.625, 5.225, 14.032], [8.116, 5.556, 11.896], [9.252, 5.818, 6.308], [8.962, 2.128, 6.793], [5.352, 7.295, 11.282], [9.819, 9.701, 14.413], [9.746, 4.379, 5.664], [3.961, 7.389, 9.021], [6.796, 8.162, 7.569], [7.65, 5.815, 6.713], [4.055, 0.388, 8.148], [0.745, 3.134, 7.57], [3.458, 0.288, 10.646], [5.194, 6.683, 24.305], [0.324, 3.854, 21.427], [6.995, 8.453, 19.209], [6.407, 3.097, 21.497], [5.193, 2.799, 25.778], [7.138, 6.336, 21.568], [3.444, 4.095, 25.408], [4.289, 4.284, 19.419], [1.694, 2.799, 25.781], [6.945, 9.346, 25.406], [10.444, 0.316, 24.02], [6.944, 2.845, 23.824], [4.946, 4.293, 21.394], [5.196, 8.051, 25.776], [5.194, 10.491, 25.83], [0.129, 0.109, 20.132], [3.442, 2.844, 23.824], [1.918, 10.08, 19.168], [3.444, 9.345, 25.406], [7.544, 8.494, 21.225], [6.942, 4.095, 25.408], [10.297, 1.97, 21.233], [4.891, 9.514, 21.979], [3.912, 3.162, 17.57], [3.444, 0.317, 24.017], [7.811, 4.441, 21.189], [8.692, 6.681, 24.306], [10.447, 8.096, 23.82], [1.731, 6.805, 22.095], [8.466, 1.283, 22.041], [10.444, 9.343, 25.407], [1.639, 1.405, 22.149], [3.445, 5.568, 24.019], [6.144, 5.575, 14.345], [5.365, 1.418, 22.15], [1.694, 6.681, 24.304], [7.148, 6.455, 19.578], [9.243, 6.161, 17.174], [7.054, 4.162, 16.695], [8.694, 8.05, 25.777], [8.694, 10.492, 25.835], [6.744, 10.198, 21.838], [6.341, 9.108, 17.44], [2.823, 2.565, 12.079], [10.445, 2.843, 23.826], [0.161, 7.37, 17.944], [1.364, 5.302, 20.724], [3.435, 0.574, 21.737], [1.613, 8.05, 19.408], [5.195, 1.432, 24.306], [3.445, 8.094, 23.822], [1.694, 5.241, 25.832], [5.194, 5.241, 25.833], [3.488, 7.356, 18.248], [1.694, 1.431, 24.308], [8.695, 2.8, 25.781], [5.272, 6.788, 22.227], [3.43, 0.924, 19.804], [8.69, 5.241, 25.834], [6.942, 5.567, 24.018], [8.926, 6.693, 22.253], [6.948, 8.096, 23.821], [1.694, 8.05, 25.775], [6.946, 0.319, 24.018], [1.695, 10.49, 25.834], [3.693, 7.759, 21.452], [10.443, 4.095, 25.41], [7.73, 2.522, 14.606], [8.99, 8.6, 18.81], [3.291, 6.114, 20.13], [8.696, 1.432, 24.309], [10.442, 5.567, 24.02], [5.997, 2.925, 19.515], [2.399, 9.433, 21.27], [10.406, 6.079, 19.635], [9.48, 3.043, 16.479], [6.741, 0.001, 19.847], [2.046, 4.848, 11.289], [10.027, 2.714, 14.074], [1.877, 6.374, 17.359], [0.654, 9.276, 17.361], [4.797, 8.146, 19.707], [3.307, 9.438, 17.836], [5.244, 0.99, 18.181], [2.3, 3.863, 19.567], [6.071, 4.645, 12.368], [4.767, 4.885, 15.95], [4.755, 10.395, 15.875], [8.046, 6.634, 15.239], [3.116, 10.143, 13.568], [2.259, 10.281, 15.835], [2.972, 4.671, 13.385], [10.35, 8.35, 21.383], [1.462, 1.129, 17.725], [4.457, 7.608, 16.309], [1.487, 3.305, 17.53], [9.75, 2.497, 19.322], [10.459, 4.018, 11.947], [9.447, 0.431, 17.92], [6.071, 0.68, 14.03], [4.769, 5.692, 18.089], [8.479, 4.58, 18.814]]}, "structure_after_r2SCAN": {"cell_angstrom": [10.5, 10.5, 31.0], "elements": "O O O O O O Si O O O O O Si Si O O Si O O Si O O Si Si O O O Si O Si Si O O O O O Si O O O Si O O Si Si Si O Si Si Si Si Si O O Si Si O O O O O Si O O Si O O O O O O O Hf O Hf Hf O Hf Hf Hf O Hf O O O O O O O Hf Hf O Hf Hf O O O O Hf O O O Hf O O O O Hf O O O O O Hf O O O Hf Hf Hf O Hf O O O Hf Hf O O O O O O O O O O Hf Hf O O O Hf O O O O O O Pr Pr O O O O Pr O Pr Pr O Pr O Pr O Pr O O Pr O O Pr Pr O Pr", "tags": "110111010000111101000011111101010110011010100010111110011111100110000001211121212222122121212111212211212112111221112111122221221122122221211122111111111111111111111111111111", "positions_angstrom": [[8.801, 10.135, 13.063], [5.669, 9.96, 12.257], [5.738, 10.232, 6.277], [1.879, 2.428, 14.688], [9.247, 8.552, 15.256], [5.64, 1.542, 9.921], [6.43, 6.566, 7.506], [4.592, 2.756, 14.032], [1.25, 0.537, 7.39], [0.655, 1.933, 5.27], [3.642, 8.702, 6.715], [6.142, 5.999, 9.027], [7.724, 3.096, 16.174], [4.89, 6.45, 9.972], [10.066, 1.257, 9.011], [5.529, 9.408, 9.769], [0.728, 7.141, 7.906], [1.909, 2.154, 9.7], [9.621, 7.134, 5.36], [8.644, 1.46, 8.245], [10.139, 5.967, 7.664], [3.02, 0.403, 5.597], [3.046, 3.034, 13.74], [8.602, 9.689, 11.506], [6.434, 8.943, 14.901], [8.055, 0.46, 10.715], [0.032, 6.601, 11.806], [2.346, 1.43, 11.101], [0.461, 9.756, 5.165], [5.99, 8.816, 11.239], [0.999, 1.764, 8.427], [4.202, 5.158, 10.644], [2.16, 6.698, 7.254], [0.962, 7.301, 9.514], [7.003, 2.499, 11.928], [4.944, 6.432, 6.791], [1.363, 0.512, 5.774], [7.842, 2.493, 9.212], [7.58, 8.462, 11.31], [7.773, 0.113, 8.019], [4.704, 0.283, 9.632], [8.379, 9.39, 5.848], [9.909, 0.681, 15.193], [7.14, 9.61, 6.905], [4.124, 10.233, 6.655], [3.674, 7.267, 7.426], [0.723, 9.386, 13.852], [10.28, 2.947, 6.255], [0.511, 7.915, 10.955], [9.473, 5.35, 12.314], [1.847, 9.759, 12.726], [7.134, 1.793, 10.515], [1.222, 0.554, 11.862], [0.056, 8.493, 7.311], [9.87, 8.713, 5.858], [5.362, 9.143, 16.075], [9.97, 9.112, 10.85], [1.86, 8.442, 11.705], [7.257, 1.8, 17.039], [9.352, 5.326, 13.93], [8.06, 5.4, 11.62], [9.252, 5.818, 6.308], [8.962, 2.128, 6.793], [5.319, 7.316, 11.281], [9.722, 9.779, 14.412], [9.746, 4.379, 5.664], [3.961, 7.389, 9.021], [6.796, 8.162, 7.569], [7.65, 5.815, 6.713], [4.055, 0.388, 8.148], [0.745, 3.134, 7.57], [3.473, 0.379, 10.68], [4.974, 7.146, 24.229], [0.265, 4.211, 21.387], [6.88, 8.755, 19.228], [6.476, 3.301, 21.396], [4.973, 3.262, 25.702], [6.874, 6.461, 21.502], [3.223, 4.558, 25.332], [4.259, 4.622, 19.397], [1.474, 3.263, 25.704], [6.725, 9.809, 25.33], [10.224, 0.78, 23.944], [6.723, 3.309, 23.748], [5.255, 4.842, 21.272], [4.976, 8.514, 25.7], [4.973, 10.955, 25.754], [-0.053, 0.455, 20.063], [3.222, 3.308, 23.747], [1.769, 10.394, 19.119], [3.224, 9.809, 25.33], [7.346, 8.802, 21.209], [6.721, 4.558, 25.332], [10.158, 2.368, 21.173], [4.661, 9.897, 21.938], [3.79, 3.514, 17.493], [3.224, 0.781, 23.94], [7.868, 4.65, 21.079], [8.472, 7.145, 24.23], [10.227, 8.559, 23.743], [1.526, 7.201, 22.018], [8.227, 1.794, 21.93], [10.224, 9.806, 25.331], [1.443, 1.796, 22.072], [3.225, 6.031, 23.943], [6.021, 5.71, 14.268], [5.148, 1.828, 22.076], [1.473, 7.145, 24.228], [7.003, 6.734, 19.526], [9.18, 6.373, 17.131], [6.967, 4.469, 16.625], [8.474, 8.514, 25.701], [8.473, 10.955, 25.759], [6.513, 10.457, 21.862], [6.185, 9.422, 17.465], [2.748, 2.688, 12.078], [10.225, 3.306, 23.75], [0.061, 7.639, 17.864], [1.274, 5.661, 20.684], [3.238, 0.958, 21.666], [1.504, 8.34, 19.336], [4.975, 1.895, 24.229], [3.225, 8.558, 23.745], [1.473, 5.704, 25.755], [4.973, 5.705, 25.756], [3.374, 7.672, 18.229], [1.474, 1.895, 24.232], [8.475, 3.264, 25.705], [5.085, 7.23, 22.173], [3.262, 1.261, 19.724], [8.47, 5.704, 25.758], [6.722, 6.031, 23.942], [8.651, 6.999, 22.178], [6.727, 8.559, 23.744], [1.473, 8.513, 25.699], [6.726, 0.783, 23.942], [1.475, 10.954, 25.757], [3.5, 8.136, 21.4], [10.223, 4.559, 25.334], [7.592, 2.724, 14.583], [8.874, 8.886, 18.805], [3.2, 6.437, 20.117], [8.476, 1.896, 24.233], [10.221, 6.031, 23.944], [5.853, 3.176, 19.461], [2.208, 9.815, 21.184], [10.285, 6.387, 19.588], [9.376, 3.286, 16.398], [6.553, 0.304, 19.855], [2.056, 5.068, 11.599], [9.918, 2.825, 14.112], [1.777, 6.6, 17.333], [0.524, 9.538, 17.287], [4.639, 8.486, 19.668], [3.182, 9.76, 17.785], [5.121, 1.229, 18.167], [2.292, 4.165, 19.638], [6.065, 4.586, 12.399], [4.56, 5.199, 15.931], [4.672, 10.651, 15.821], [7.908, 6.727, 15.248], [3.107, 10.212, 13.54], [2.161, 10.568, 15.792], [2.884, 4.676, 13.661], [10.111, 8.611, 21.242], [1.299, 1.398, 17.641], [4.338, 7.878, 16.274], [1.343, 3.613, 17.665], [9.801, 2.917, 19.202], [10.479, 4.067, 12.019], [9.376, 0.739, 17.863], [6.075, 0.785, 13.998], [4.676, 6.019, 18.058], [8.375, 4.891, 18.761]]}, "notes_on_the_results": {"known_limit": "Where our DFT code holds a lanthanide's 4f shell in the core, it uses pslibrary's PAW files with an added f projector. That projector was set by agreement with VASP, so a repeat in VASP isn't wholly independent. "}, "run_times": ["melt and quench of 2 cells with the learned potential PET-MAD, 64 runs (174 atoms): 2,315 to 6,805 s each on 4 vCPUs (AMD EPYC, Intel Xeon).", "r²SCAN relaxation in our DFT code, 128 runs (174 atoms): 188 to 1,014 s each on 16 vCPUs (AMD EPYC, Intel Xeon).", "HSE06 single point in our DFT code, 4 runs (174 atoms): 614 to 946 s each on 16 vCPUs (AMD EPYC, Intel Xeon)."]}